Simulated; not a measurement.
{"material": "amorphous Al₁O₀.₃₃N₀.₇₈ on InGaP₂", "family": "amorphous insulators on silicon, germanium and other cubic channels", "design": {"channel": "InGaP2", "host": "Al", "guest": "Al", "share": 0.2, "nitrogen": 0.7}, "what": "one periodic stack of amorphous Al₁O₀.₃₃N₀.₇₈ and InGaP₂(001), with two interfaces", "formula": "Al84Ga24In24N72O30P40", "method": "A stack is periodic, with two abrupt interfaces on InGaP₂(001), and has no native oxide, interlayer, hydrogen or fixed charge. Both of the channel's faces end in Ga and In. The insulator has just enough extra anions to take the electrons of the faces' cut bonds. The channel is an unstrained, ordered cell of eight atoms, and not a random alloy. The insulator was melted and quenched between the faces by the learned potential PET-MAD, with every mass set to 25 u, under restraints that keep the channel whole, its back bonds free of anions, the anions apart and the film unpolarised. Then r²SCAN relaxed it for up to about eight steps at one k-point, with the channel's inner planes held, and lined up the two sides by the potentials at their atoms. The insulator's edges are medians over 6 cells of the glass alone, which PET-MAD quenched and r²SCAN relaxed. They are from PBE0 with 1/ε∞ of exact exchange, in one snapshot of PET-MAD's zero-point and 300 K vibrations. The channel's edges are HSE06's at r²SCAN's lattice, with the valence edge raised as spin–orbit coupling raises r²SCAN's. The code is our DFT code, but for the channel's lattice and spin–orbit shift and the glass's ε∞, which are VASP's.", "check_against_measurements": {"summary": "This method failed its check, against internal photoemission from one group on 12 channels and photoemission from seven groups on silicon. Between channels, a change in the insulator's conduction edge over the channel's valence edge was 0.68 eV off (root mean square), where 0.5 was allowed and predicting no change gives 0.70. A change of insulator was 0.69 eV off for electrons, against 0.64, and 0.87 for holes, against 0.92. Without silica, both were about twice as far off as predicting no change. Against internal photoemission, the conduction edges of insulators other than silica lay 0.5 eV too low on silicon, on average, and 0.5 eV too high on germanium. Barriers for holes were 0.7 eV too high on average, and Al₂O₃'s and HfO₂'s on silicon 0.9 to 2.3 eV too high. Nine of the alloy channels weren't compared, SiGe among them. The channel's gap, which the barrier for electrons subtracts, is unchecked, as are the density, the permittivity and the bonds.", "properties": {}}, "caveats": ["The potential feels no long-range field, and it sets where the ions near the interface end up, and so the interface's dipole. Melting eight pairs again in r²SCAN moved their mean barriers by up to 0.7 eV, and the standard errors leave that out.", "A stack has a gap if r²SCAN gives it over 0.3 eV at its one k-point. The others are averaged in, and the mean is unsound if they are the majority.", "By our own rule, a cell is partly crystallised if its cations' strongest Bragg peak is over half a perfect crystal's. Glassy ones have 0.15 to 0.4 of it, and some lie between.", "The hybrid's gaps of these glasses can miss those of real films by about 2 eV either way. Silica's is 9.9 eV against a measured 8.9 (Afanas'ev and Stesmans, 2000)."], "this_stack": {"electron_barrier_ev": 0.659, "hole_barrier_ev": 1.963, "r2scan_gap_at_one_k_point_ev": 1.742}, "mean_of_all_stacks": {"electron_barrier_ev": 1.311, "hole_barrier_ev": 1.311, "percent_with_a_gap": 90.0}, "partly_crystallised": false, "strongest_bragg_peak_of_the_cations": 0.226, "mean_atom_of_the_channel_faces": {"bonds_to_insulator_anions": 1.938, "bonds_to_insulator_cations": 0.562, "bonds_along_the_face": 0.0, "share_with_under_four_bonds": 0.062}, "largest_force_left_ev_angstrom": 0.014, "quench_ps": 13.8, "structure_from_learned_potential": {"lattice_angstrom": [[11.355, 0.0, 0.0], [0.0, 11.355, 0.0], [0.0, 0.0, 33.56]], "sites_fractional": [["Ga", 0.9833, 0.0031, 0.4309], ["In", 0.2456, 0.2432, 0.4086], ["Ga", 0.038, 0.5377, 0.4347], ["In", 0.2614, 0.7736, 0.4197], ["Ga", 0.4632, 0.9857, 0.4321], ["In", 0.7718, 0.2405, 0.4305], ["Ga", 0.5088, 0.5115, 0.4254], ["In", 0.7168, 0.7052, 0.427], ["P", 0.1147, 0.3948, 0.3803], ["P", 0.3928, 0.1125, 0.3786], ["P", 0.1006, 0.8794, 0.3821], ["P", 0.3977, 0.639, 0.3805], ["P", 0.6139, 0.3612, 0.3858], ["P", 0.9044, 0.1408, 0.3803], ["P", 0.6169, 0.8774, 0.3888], ["P", 0.8929, 0.6254, 0.3873], ["Ga", 0.0081, 0.2631, 0.3368], ["In", 0.2434, 0.995, 0.3385], ["Ga", 0.9971, 0.7486, 0.3398], ["In", 0.2602, 0.5109, 0.3391], ["Ga", 0.5049, 0.2498, 0.3387], ["In", 0.7549, 0.0046, 0.3418], ["Ga", 0.5075, 0.7579, 0.3384], ["In", 0.7507, 0.4944, 0.3428], ["P", 0.1144, 0.125, 0.296], ["P", 0.3856, 0.375, 0.296], ["P", 0.1144, 0.625, 0.296], ["P", 0.3856, 0.875, 0.296], ["P", 0.6144, 0.125, 0.296], ["P", 0.8856, 0.375, 0.296], ["P", 0.6144, 0.625, 0.296], ["P", 0.8856, 0.875, 0.296], ["Ga", 0.0, 0.0, 0.2538], ["In", 0.25, 0.25, 0.2538], ["Ga", 0.0, 0.5, 0.2538], ["In", 0.25, 0.75, 0.2538], ["Ga", 0.5, 0.0, 0.2538], ["In", 0.75, 0.25, 0.2538], ["Ga", 0.5, 0.5, 0.2538], ["In", 0.75, 0.75, 0.2538], ["P", 0.1144, 0.375, 0.2115], ["P", 0.3856, 0.125, 0.2115], ["P", 0.1144, 0.875, 0.2115], ["P", 0.3856, 0.625, 0.2115], ["P", 0.6144, 0.375, 0.2115], ["P", 0.8856, 0.125, 0.2115], ["P", 0.6144, 0.875, 0.2115], ["P", 0.8856, 0.625, 0.2115], ["Ga", 0.0, 0.25, 0.1692], ["In", 0.25, 0.0, 0.1692], ["Ga", 0.0, 0.75, 0.1692], ["In", 0.25, 0.5, 0.1692], ["Ga", 0.5, 0.25, 0.1692], ["In", 0.75, 0.0, 0.1692], ["Ga", 0.5, 0.75, 0.1692], ["In", 0.75, 0.5, 0.1692], ["P", 0.1144, 0.125, 0.1269], ["P", 0.3856, 0.375, 0.1269], ["P", 0.1144, 0.625, 0.1269], ["P", 0.3856, 0.875, 0.1269], ["P", 0.6144, 0.125, 0.1269], ["P", 0.8856, 0.375, 0.1269], ["P", 0.6144, 0.625, 0.1269], ["P", 0.8856, 0.875, 0.1269], ["Ga", 0.0057, 0.0033, 0.0829], ["In", 0.2498, 0.2458, 0.0835], ["Ga", 0.0097, 0.497, 0.0851], ["In", 0.2529, 0.7471, 0.0825], ["Ga", 0.4959, 0.9992, 0.0844], ["In", 0.7559, 0.2473, 0.0849], ["Ga", 0.5008, 0.5028, 0.0867], ["In", 0.7465, 0.7548, 0.0832], ["P", 0.1507, 0.3995, 0.0417], ["P", 0.3655, 0.1021, 0.0403], ["P", 0.1156, 0.8733, 0.0409], ["P", 0.4024, 0.6256, 0.0392], ["P", 0.6131, 0.376, 0.0467], ["P", 0.9067, 0.1522, 0.0386], ["P", 0.6162, 0.8908, 0.0412], ["P", 0.8893, 0.6197, 0.0445], ["Ga", 0.0033, 0.3198, 0.0038], ["In", 0.239, 0.9709, 0.9856], ["Ga", 0.9817, 0.757, 0.0015], ["In", 0.3288, 0.4816, 0.9876], ["Ga", 0.498, 0.2338, 0.0129], ["In", 0.767, 0.0227, 0.0018], ["Ga", 0.4968, 0.7699, 0.9971], ["In", 0.7387, 0.5092, 0.0055], ["N", 0.6818, 0.338, 0.8314], ["Al", 0.7624, 0.82, 0.7213], ["N", 0.5817, 0.2394, 0.9068], ["O", 0.4658, 0.0419, 0.9228], ["Al", 0.6003, 0.2216, 0.5014], ["N", 0.1236, 0.0096, 0.9365], ["N", 0.8407, 0.0649, 0.4617], ["Al", 0.6036, 0.1101, 0.939], ["Al", 0.3939, 0.459, 0.6834], ["Al", 0.0331, 0.5538, 0.6091], ["Al", 0.8224, 0.1657, 0.5874], ["O", 0.392, 0.8741, 0.6457], ["Al", 0.8569, 0.8256, 0.8216], ["Al", 0.1168, 0.7754, 0.572], ["N", 0.5983, 0.7828, 0.948], ["Al", 0.0834, 0.8427, 0.8229], ["Al", 0.0077, 0.0148, 0.5865], ["O", 0.3339, 0.0667, 0.526], ["Al", 0.2294, 0.2962, 0.8678], ["Al", 0.6891, 0.0984, 0.7344], ["Al", 0.2844, 0.5645, 0.4837], ["Al", 0.5518, 0.14, 0.5914], ["Al", 0.3639, 0.0316, 0.6508], ["Al", 0.128, 0.0185, 0.7571], ["O", 0.2823, 0.0586, 0.7707], ["Al", 0.5462, 0.7014, 0.5478], ["N", 0.5176, 0.2999, 0.5982], ["N", 0.9964, 0.716, 0.5304], ["N", 0.2053, 0.8828, 0.8557], ["N", 0.86, 0.1488, 0.8624], ["O", 0.063, 0.2487, 0.6827], ["Al", 0.5834, 0.782, 0.8504], ["O", 0.3675, 0.4658, 0.4503], ["O", 0.7199, 0.9713, 0.6991], ["N", 0.7137, 0.8849, 0.8437], ["N", 0.7239, 0.0102, 0.9309], ["Al", 0.4264, 0.3542, 0.8327], ["Al", 0.942, 0.0687, 0.5071], ["O", 0.8295, 0.3524, 0.8982], ["O", 0.4548, 0.717, 0.5933], ["Al", 0.1744, 0.6375, 0.6619], ["N", 0.3179, 0.6404, 0.8622], ["N", 0.2234, 0.545, 0.9378], ["N", 0.713, 0.4314, 0.7497], ["Al", 0.6875, 0.9551, 0.7946], ["Al", 0.7224, 0.2593, 0.8774], ["N", 0.737, 0.5589, 0.9476], ["Al", 0.351, 0.7716, 0.6817], ["Al", 0.4716, 0.8813, 0.9286], ["O", 0.0928, 0.3376, 0.8896], ["Al", 0.3476, 0.3413, 0.4859], ["Al", 0.3416, 0.6167, 0.607], ["N", 0.156, 0.6555, 0.4596], ["Al", 0.0803, 0.471, 0.9241], ["Al", 0.7953, 0.4049, 0.7988], ["O", 0.6145, 0.941, 0.607], ["N", 0.2663, 0.3231, 0.812], ["Al", 0.2127, 0.4231, 0.563], ["Al", 0.7579, 0.6019, 0.5731], ["Al", 0.9486, 0.2967, 0.8681], ["N", 0.3999, 0.3909, 0.7354], ["Al", 0.6031, 0.6231, 0.9273], ["Al", 0.2441, 0.7534, 0.7504], ["Al", 0.4655, 0.8856, 0.5951], ["Al", 0.5218, 0.8, 0.7592], ["Al", 0.4989, 0.4188, 0.5579], ["Al", 0.2674, 0.1024, 0.5772], ["O", 0.8461, 0.3048, 0.565], ["N", 0.6257, 0.5757, 0.4581], ["Al", 0.977, 0.7188, 0.8957], ["Al", 0.4423, 0.1553, 0.8816], ["N", 0.4917, 0.4873, 0.8125], ["N", 0.3485, 0.8179, 0.9613], ["N", 0.0564, 0.9585, 0.4812], ["Al", 0.3935, 0.614, 0.8139], ["Al", 0.2815, 0.4347, 0.7689], ["O", 0.5968, 0.1156, 0.5423], ["Al", 0.2224, 0.711, 0.9435], ["N", 0.0227, 0.1521, 0.7709], ["N", 0.0433, 0.8742, 0.614], ["N", 0.7204, 0.7573, 0.5573], ["N", 0.0535, 0.5263, 0.6673], ["Al", 0.9722, 0.1456, 0.7136], ["Al", 0.1952, 0.01, 0.8881], ["Al", 0.6797, 0.4907, 0.5011], ["N", 0.9627, 0.5553, 0.8939], ["O", 0.3916, 0.6547, 0.5084], ["N", 0.8594, 0.0216, 0.5571], ["N", 0.4877, 0.3307, 0.5111], ["Al", 0.0957, 0.7851, 0.4931], ["Al", 0.7589, 0.8514, 0.9422], ["N", 0.2115, 0.264, 0.5889], ["N", 0.0669, 0.7517, 0.9463], ["O", 0.6192, 0.6385, 0.8731], ["N", 0.2351, 0.2328, 0.4682], ["O", 0.8092, 0.8621, 0.7707], ["N", 0.471, 0.7566, 0.8098], ["N", 0.7296, 0.3193, 0.4878], ["N", 0.3057, 0.3215, 0.6632], ["N", 0.6455, 0.7142, 0.7364], ["Al", 0.9988, 0.9051, 0.9419], ["Al", 0.9016, 0.0973, 0.809], ["N", 0.3796, 0.8272, 0.7321], ["Al", 0.3486, 0.5316, 0.8995], ["Al", 0.36, 0.3286, 0.6115], ["Al", 0.0643, 0.3984, 0.7009], ["N", 0.347, 0.8957, 0.4605], ["Al", 0.8576, 0.4768, 0.9282], ["N", 0.2078, 0.0629, 0.6394], ["Al", 0.1781, 0.2208, 0.6458], ["Al", 0.8912, 0.5821, 0.669], ["N", 0.8833, 0.6337, 0.6156], ["N", 0.9511, 0.3876, 0.8192], ["O", 0.8138, 0.1927, 0.7101], ["Al", 0.5642, 0.3765, 0.7366], ["Al", 0.8076, 0.9923, 0.8828], ["Al", 0.114, 0.3219, 0.4889], ["N", 0.4205, 0.092, 0.6972], ["N", 0.7737, 0.5671, 0.8128], ["Al", 0.7076, 0.5913, 0.762], ["O", 0.4675, 0.8519, 0.8784], ["N", 0.8229, 0.5547, 0.5232], ["Al", 0.4139, 0.9953, 0.7405], ["O", 0.5892, 0.2225, 0.7489], ["N", 0.9773, 0.7203, 0.8361], ["N", 0.5724, 0.0548, 0.4712], ["N", 0.5471, 0.3616, 0.6814], ["N", 0.9722, 0.4176, 0.9627], ["N", 0.8876, 0.8571, 0.9024], ["N", 0.0428, 0.9934, 0.7063], ["Al", 0.7037, 0.0017, 0.6474], ["N", 0.4744, 0.1894, 0.8268], ["N", 0.4774, 0.5248, 0.9345], ["O", 0.147, 0.4004, 0.7461], ["N", 0.2743, 0.1358, 0.8671], ["Al", 0.9119, 0.7913, 0.6356], ["Al", 0.3614, 0.8071, 0.5086], ["Al", 0.4854, 0.0164, 0.519], ["Al", 0.8312, 0.7292, 0.5169], ["O", 0.9766, 0.1632, 0.6062], ["O", 0.4175, 0.3172, 0.9732], ["N", 0.4162, 0.0574, 0.5996], ["O", 0.8128, 0.9062, 0.6275], ["Al", 0.3419, 0.7967, 0.8522], ["N", 0.0027, 0.225, 0.5163], ["Al", 0.9865, 0.5447, 0.5235], ["Al", 0.8049, 0.3555, 0.712], ["Al", 0.6316, 0.513, 0.8384], ["N", 0.8974, 0.7507, 0.6932], ["N", 0.6974, 0.1567, 0.6255], ["Al", 0.4128, 0.2505, 0.699], ["Al", 0.8756, 0.3364, 0.5109], ["N", 0.1192, 0.8479, 0.7686], ["N", 0.8766, 0.8746, 0.9819], ["N", 0.4873, 0.865, 0.5383], ["N", 0.2123, 0.831, 0.5298], ["Al", 0.3165, 0.1581, 0.8112], ["Al", 0.2036, 0.9901, 0.5084], ["Al", 0.7478, 0.9037, 0.5772], ["Al", 0.0383, 0.3216, 0.7768], ["N", 0.6072, 0.5406, 0.5528], ["Al", 0.0316, 0.8282, 0.7191], ["N", 0.3679, 0.3646, 0.8861], ["N", 0.3414, 0.6083, 0.6661], ["N", 0.2282, 0.4326, 0.5104], ["Al", 0.6222, 0.3028, 0.6391], ["Al", 0.1243, 0.9398, 0.6587], ["O", 0.8113, 0.4499, 0.6717], ["O", 0.9587, 0.953, 0.8235], ["O", 0.1318, 0.0434, 0.5557], ["O", 0.6153, 0.1462, 0.9892], ["Al", 0.4842, 0.3627, 0.9269], ["Al", 0.02, 0.2796, 0.5702], ["Al", 0.715, 0.9676, 0.4658], ["N", 0.1718, 0.6529, 0.6053], ["N", 0.3565, 0.4713, 0.585], ["Al", 0.928, 0.5618, 0.8385], ["O", 0.7722, 0.8221, 0.4771], ["O", 0.9434, 0.3715, 0.735], ["N", 0.1731, 0.7777, 0.6908], ["N", 0.7487, 0.1036, 0.7879], ["N", 0.5616, 0.965, 0.7621], ["Al", 0.6202, 0.2077, 0.8018], ["N", 0.0477, 0.4482, 0.5687], ["N", 0.9937, 0.4381, 0.4791], ["O", 0.282, 0.6055, 0.7725]]}, "structure_after_r2scan": {"lattice_angstrom": [[11.355, 0.0, 0.0], [0.0, 11.355, 0.0], [0.0, 0.0, 33.56]], "sites_fractional": [["Ga", 0.9731, 0.9941, 0.4296], ["In", 0.2356, 0.2357, 0.4073], ["Ga", 0.0264, 0.5254, 0.4335], ["In", 0.2501, 0.7628, 0.4188], ["Ga", 0.4534, 0.9741, 0.4309], ["In", 0.7596, 0.2293, 0.43], ["Ga", 0.4965, 0.5011, 0.4247], ["In", 0.7046, 0.695, 0.4262], ["P", 0.1099, 0.3918, 0.3793], ["P", 0.3884, 0.1097, 0.3786], ["P", 0.0938, 0.8741, 0.3813], ["P", 0.3923, 0.6339, 0.3799], ["P", 0.6073, 0.3546, 0.3853], ["P", 0.9021, 0.1399, 0.3807], ["P", 0.6104, 0.8703, 0.3876], ["P", 0.8856, 0.6223, 0.3871], ["Ga", 0.0054, 0.2601, 0.3364], ["In", 0.2399, 0.9914, 0.3386], ["Ga", 0.9923, 0.7439, 0.3392], ["In", 0.2566, 0.5068, 0.3386], ["Ga", 0.5003, 0.2459, 0.3381], ["In", 0.7524, 0.0016, 0.3423], ["Ga", 0.5035, 0.7539, 0.3381], ["In", 0.7466, 0.49, 0.3431], ["P", 0.1144, 0.125, 0.296], ["P", 0.3856, 0.375, 0.296], ["P", 0.1144, 0.625, 0.296], ["P", 0.3856, 0.875, 0.296], ["P", 0.6144, 0.125, 0.296], ["P", 0.8856, 0.375, 0.296], ["P", 0.6144, 0.625, 0.296], ["P", 0.8856, 0.875, 0.296], ["Ga", 0.0, 0.0, 0.2538], ["In", 0.25, 0.25, 0.2538], ["Ga", 0.0, 0.5, 0.2538], ["In", 0.25, 0.75, 0.2538], ["Ga", 0.5, 0.0, 0.2538], ["In", 0.75, 0.25, 0.2538], ["Ga", 0.5, 0.5, 0.2538], ["In", 0.75, 0.75, 0.2538], ["P", 0.1144, 0.375, 0.2115], ["P", 0.3856, 0.125, 0.2115], ["P", 0.1144, 0.875, 0.2115], ["P", 0.3856, 0.625, 0.2115], ["P", 0.6144, 0.375, 0.2115], ["P", 0.8856, 0.125, 0.2115], ["P", 0.6144, 0.875, 0.2115], ["P", 0.8856, 0.625, 0.2115], ["Ga", 0.0, 0.25, 0.1692], ["In", 0.25, 0.0, 0.1692], ["Ga", 0.0, 0.75, 0.1692], ["In", 0.25, 0.5, 0.1692], ["Ga", 0.5, 0.25, 0.1692], ["In", 0.75, 0.0, 0.1692], ["Ga", 0.5, 0.75, 0.1692], ["In", 0.75, 0.5, 0.1692], ["P", 0.1144, 0.125, 0.1269], ["P", 0.3856, 0.375, 0.1269], ["P", 0.1144, 0.625, 0.1269], ["P", 0.3856, 0.875, 0.1269], ["P", 0.6144, 0.125, 0.1269], ["P", 0.8856, 0.375, 0.1269], ["P", 0.6144, 0.625, 0.1269], ["P", 0.8856, 0.875, 0.1269], ["Ga", 0.0032, 0.0037, 0.0829], ["In", 0.2483, 0.2469, 0.0833], ["Ga", 0.0095, 0.4963, 0.0848], ["In", 0.2511, 0.7482, 0.0823], ["Ga", 0.4941, 0.9995, 0.0842], ["In", 0.754, 0.248, 0.0849], ["Ga", 0.5, 0.5019, 0.0863], ["In", 0.7453, 0.7546, 0.0834], ["P", 0.1472, 0.3981, 0.0402], ["P", 0.359, 0.0979, 0.04], ["P", 0.1085, 0.87, 0.0404], ["P", 0.3972, 0.6219, 0.0386], ["P", 0.6075, 0.3713, 0.0456], ["P", 0.9023, 0.1493, 0.038], ["P", 0.6119, 0.8878, 0.0406], ["P", 0.8841, 0.6158, 0.0443], ["Ga", 0.998, 0.3145, 0.0034], ["In", 0.2298, 0.966, 0.9845], ["Ga", 0.971, 0.7539, 0.0013], ["In", 0.325, 0.4773, 0.9858], ["Ga", 0.491, 0.2289, 0.0119], ["In", 0.7601, 0.0204, 0.0008], ["Ga", 0.4911, 0.7649, 0.9972], ["In", 0.7354, 0.504, 0.0049], ["N", 0.669, 0.3248, 0.8299], ["Al", 0.7469, 0.8047, 0.7201], ["N", 0.5673, 0.2279, 0.9046], ["O", 0.4541, 0.0292, 0.9208], ["Al", 0.5834, 0.2073, 0.5003], ["N", 0.1137, 0.9986, 0.9348], ["N", 0.8271, 0.0515, 0.4598], ["Al", 0.5906, 0.1, 0.9377], ["Al", 0.3766, 0.4434, 0.6817], ["Al", 0.0159, 0.5389, 0.6075], ["Al", 0.8044, 0.1506, 0.586], ["O", 0.3728, 0.8582, 0.6439], ["Al", 0.8414, 0.8134, 0.8205], ["Al", 0.1005, 0.7598, 0.5704], ["N", 0.5876, 0.7736, 0.947], ["Al", 0.0683, 0.8294, 0.8215], ["Al", 0.9888, 0.9991, 0.5855], ["O", 0.316, 0.0516, 0.5252], ["Al", 0.2172, 0.2849, 0.8663], ["Al", 0.6704, 0.0824, 0.7333], ["Al", 0.2703, 0.5515, 0.482], ["Al", 0.5342, 0.1254, 0.5904], ["Al", 0.3472, 0.0158, 0.6494], ["Al", 0.1111, 0.004, 0.7558], ["O", 0.2661, 0.046, 0.7692], ["Al", 0.5299, 0.6868, 0.5464], ["N", 0.5, 0.2851, 0.5968], ["N", 0.9818, 0.702, 0.529], ["N", 0.1918, 0.8689, 0.8539], ["N", 0.848, 0.1379, 0.8607], ["O", 0.0457, 0.2339, 0.681], ["Al", 0.5689, 0.7682, 0.8495], ["O", 0.3537, 0.4529, 0.4486], ["O", 0.7031, 0.9559, 0.6978], ["N", 0.6982, 0.8727, 0.8426], ["N", 0.7128, 0.0022, 0.9293], ["Al", 0.4134, 0.3426, 0.831], ["Al", 0.9259, 0.0554, 0.5057], ["O", 0.8167, 0.3416, 0.8969], ["O", 0.4375, 0.7012, 0.5917], ["Al", 0.1575, 0.6219, 0.6605], ["N", 0.303, 0.6227, 0.8581], ["N", 0.212, 0.5389, 0.9369], ["N", 0.6966, 0.4178, 0.7479], ["Al", 0.671, 0.9417, 0.7935], ["Al", 0.71, 0.2477, 0.8762], ["N", 0.7271, 0.5502, 0.9465], ["Al", 0.3341, 0.7559, 0.6803], ["Al", 0.4582, 0.8688, 0.9276], ["O", 0.0806, 0.3273, 0.888], ["Al", 0.3304, 0.3279, 0.4844], ["Al", 0.3246, 0.601, 0.6055], ["N", 0.1437, 0.6435, 0.4581], ["Al", 0.0692, 0.4627, 0.9232], ["Al", 0.7808, 0.3919, 0.797], ["O", 0.597, 0.9238, 0.6067], ["N", 0.2542, 0.3105, 0.8105], ["Al", 0.1955, 0.4088, 0.5612], ["Al", 0.741, 0.5874, 0.5721], ["Al", 0.9361, 0.2859, 0.867], ["N", 0.383, 0.376, 0.7336], ["Al", 0.5918, 0.6125, 0.9265], ["Al", 0.2289, 0.7392, 0.7487], ["Al", 0.449, 0.8695, 0.5938], ["Al", 0.5068, 0.7872, 0.7575], ["Al", 0.4819, 0.404, 0.5563], ["Al", 0.2498, 0.0871, 0.5764], ["O", 0.829, 0.2893, 0.5639], ["N", 0.6136, 0.5654, 0.4572], ["Al", 0.964, 0.7084, 0.8949], ["Al", 0.4298, 0.1428, 0.8798], ["N", 0.4819, 0.4734, 0.8098], ["N", 0.3361, 0.8094, 0.9609], ["N", 0.0422, 0.9453, 0.48], ["Al", 0.3819, 0.5995, 0.811], ["Al", 0.2648, 0.4193, 0.767], ["O", 0.5794, 0.102, 0.5415], ["Al", 0.2088, 0.7033, 0.9457], ["N", 0.0061, 0.1389, 0.769], ["N", 0.0268, 0.8584, 0.6127], ["N", 0.7034, 0.7423, 0.5561], ["N", 0.0359, 0.5111, 0.6656], ["Al", 0.9547, 0.1308, 0.7122], ["Al", 0.1839, 0.9972, 0.8863], ["Al", 0.6663, 0.4786, 0.5], ["N", 0.9509, 0.5445, 0.8925], ["O", 0.3778, 0.6418, 0.5065], ["N", 0.8414, 0.0064, 0.5555], ["N", 0.4691, 0.3149, 0.5099], ["Al", 0.0814, 0.771, 0.4915], ["Al", 0.7478, 0.8441, 0.9419], ["N", 0.1932, 0.2494, 0.5876], ["N", 0.0529, 0.7425, 0.9457], ["O", 0.6067, 0.6252, 0.8719], ["N", 0.2172, 0.2197, 0.4666], ["O", 0.792, 0.8478, 0.7696], ["N", 0.459, 0.7428, 0.8082], ["N", 0.7127, 0.3069, 0.4871], ["N", 0.2889, 0.3061, 0.6615], ["N", 0.6292, 0.6996, 0.7345], ["Al", 0.9869, 0.8968, 0.9408], ["Al", 0.886, 0.0847, 0.8074], ["N", 0.3643, 0.8139, 0.7304], ["Al", 0.3342, 0.5217, 0.8976], ["Al", 0.3421, 0.3137, 0.6097], ["Al", 0.0471, 0.3835, 0.6992], ["N", 0.3379, 0.8826, 0.459], ["Al", 0.8466, 0.4658, 0.9271], ["N", 0.1912, 0.048, 0.638], ["Al", 0.1618, 0.2059, 0.6446], ["Al", 0.8733, 0.5653, 0.6675], ["N", 0.8665, 0.6189, 0.6143], ["N", 0.9368, 0.3755, 0.8176], ["O", 0.7968, 0.1774, 0.7086], ["Al", 0.5472, 0.3619, 0.7351], ["Al", 0.7951, 0.9816, 0.8815], ["Al", 0.0965, 0.3096, 0.4871], ["N", 0.4055, 0.0776, 0.6953], ["N", 0.7593, 0.553, 0.8109], ["Al", 0.6872, 0.5763, 0.761], ["O", 0.4511, 0.833, 0.8778], ["N", 0.808, 0.5425, 0.5222], ["Al", 0.3983, 0.9819, 0.7388], ["O", 0.5736, 0.2085, 0.7477], ["N", 0.9612, 0.7084, 0.8347], ["N", 0.5589, 0.0425, 0.4708], ["N", 0.5297, 0.3461, 0.6798], ["N", 0.9618, 0.4089, 0.9617], ["N", 0.8757, 0.8474, 0.9011], ["N", 0.0262, 0.9786, 0.7049], ["Al", 0.6871, 0.9867, 0.6463], ["N", 0.461, 0.1773, 0.8251], ["N", 0.4646, 0.515, 0.9327], ["O", 0.1294, 0.3867, 0.7446], ["N", 0.2619, 0.1241, 0.8652], ["Al", 0.895, 0.7759, 0.6345], ["Al", 0.3472, 0.7942, 0.5069], ["Al", 0.4684, 0.0026, 0.5179], ["Al", 0.8159, 0.7154, 0.5163], ["O", 0.9583, 0.1471, 0.6045], ["O", 0.4074, 0.309, 0.9719], ["N", 0.3991, 0.0419, 0.5982], ["O", 0.7969, 0.8918, 0.6261], ["Al", 0.3267, 0.7796, 0.8507], ["N", 0.986, 0.2122, 0.5149], ["Al", 0.9708, 0.5311, 0.522], ["Al", 0.787, 0.3404, 0.7102], ["Al", 0.619, 0.4991, 0.8375], ["N", 0.8816, 0.7348, 0.692], ["N", 0.679, 0.1414, 0.624], ["Al", 0.3973, 0.2361, 0.6972], ["Al", 0.8591, 0.323, 0.5101], ["N", 0.1041, 0.8331, 0.767], ["N", 0.8659, 0.8702, 0.981], ["N", 0.4725, 0.8508, 0.5372], ["N", 0.1975, 0.8161, 0.5284], ["Al", 0.3033, 0.146, 0.8096], ["Al", 0.1852, 0.9756, 0.5086], ["Al", 0.7296, 0.8887, 0.5761], ["Al", 0.0202, 0.3085, 0.7749], ["N", 0.5912, 0.5255, 0.5516], ["Al", 0.0155, 0.8129, 0.7178], ["N", 0.355, 0.3551, 0.8844], ["N", 0.3244, 0.593, 0.6644], ["N", 0.2116, 0.4204, 0.5085], ["Al", 0.6053, 0.2882, 0.6375], ["Al", 0.1072, 0.9248, 0.6573], ["O", 0.7934, 0.4327, 0.6692], ["O", 0.9443, 0.9405, 0.8212], ["O", 0.114, 0.0272, 0.5553], ["O", 0.6057, 0.1397, 0.9874], ["Al", 0.471, 0.352, 0.9252], ["Al", 0.0032, 0.2642, 0.5691], ["Al", 0.7019, 0.9556, 0.4661], ["N", 0.1549, 0.6374, 0.604], ["N", 0.3388, 0.456, 0.5831], ["Al", 0.9143, 0.5496, 0.8371], ["O", 0.7585, 0.8092, 0.4766], ["O", 0.9258, 0.3572, 0.7332], ["N", 0.157, 0.7626, 0.6893], ["N", 0.733, 0.0899, 0.7866], ["N", 0.5467, 0.9522, 0.7601], ["Al", 0.6067, 0.1953, 0.8006], ["N", 0.0308, 0.4333, 0.5672], ["N", 0.9769, 0.4255, 0.4774], ["O", 0.2689, 0.5906, 0.7699]]}, "definitions": "The barrier for holes is the channel's valence edge less the insulator's, and that for electrons is the insulator's conduction edge less the channel's. By our own rule, the glass's valence edge passes over one filled level for every 20 anions, which in oxides usually puts it 0.2 to 0.7 eV under the highest, and with nitrogen can put it further. Its conduction edge passes over up to as many empty levels that are spread over fewer than ten atoms.", "run_times": ["r²SCAN and HSE06 on the channel's crystal in our DFT code (8 atoms): 85 s on 16 vCPUs (Intel Xeon).", "melt, quench and vibrations of the glass with PET-MAD, 6 runs (135 atoms): 2,981 to 3,969 s each on 4 vCPUs (AMD EPYC).", "r²SCAN relaxation of the glass in our DFT code, 6 runs (135 atoms): 101 to 313 s each on 16 vCPUs (AMD EPYC, Intel Xeon).", "levels of the glass in our DFT code, once with HSE06 and twice with dielectric-dependent PBE0, 6 runs (135 atoms): 125 to 267 s each on 16 vCPUs (AMD EPYC).", "melt and quench of the insulator on the channel with PET-MAD, 10 runs (274 atoms): 1,048 to 1,700 s each on 16 vCPUs (AMD EPYC, Intel Xeon).", "r²SCAN relaxation of the stack in our DFT code, 10 runs (274 atoms): 141 to 676 s each on 16 vCPUs (AMD EPYC, Intel Xeon)."]}